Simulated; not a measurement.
{"material": "amorphous Si₀.₈B₀.₂O₀.₇₆N₀.₇₆ on GaN", "family": "amorphous insulators on GaN and silicon carbide", "design": {"channel": "GaN", "host": "Si", "guest": "B", "share": 0.2, "nitrogen": 0.5}, "what": "one cell of amorphous Si₀.₈B₀.₂O₀.₇₆N₀.₇₆", "formula": "B10N38O38Si40", "method": "Quenched from the melt with the learned potential PET-MAD, which also gave the vibrations, and relaxed with its cell in r²SCAN (our DFT code). The gap with vibrations is from one snapshot, so its difference from the gap at rest is noisy. A gap is at Γ. It passes over one filled level for every 20 anions, and up to as many empty ones that are spread over fewer than ten atoms. The optical permittivity is from r²SCAN in VASP.", "check_against_measurements": {"summary": "Barriers for holes were compared with 18 photoemission values from three groups, mostly of simple oxides on GaN. A change of insulator within one group's values was 0.63 eV off, against 1.03 eV for predicting no change, but among the metal oxides alone it was hardly better than predicting no change. Barriers for electrons failed the same check (1.6 eV off, no better than no change), and oxynitrides, the interface's own dipole and the other properties are unchecked.", "properties": {"barrier for holes": {"bar": "missed, with an error in a change of 0.63 eV, where 0.5 was allowed and predicting no change gives 1.03", "least_change_taken_as_resolved": "0.65 eV"}}, "failed": {"barrier for electrons": "an error in a change of 1.63 eV, against a bar of 0.50 and 1.60 for predicting no change"}}, "known_limit": "Against 12 measured cases on GaN and SiC, ten of this method's conduction edges were within about 0.8 eV, as often high as low. MgO's was about 3 eV too low, and that of an oxide of Al and Ti 1.5 eV too high. So a change in the barrier for electrons between insulators was no better than predicting none.", "caveats": ["By our own rule, a cell is partly crystallised if its cations' strongest Bragg peak is over half a perfect crystal's. Glassy ones have 0.15 to 0.4 of it, and some lie between.", "The hybrid's gaps of these glasses can miss those of real films by about 2 eV either way. Silica's is 9.9 eV against a measured 8.9 (Afanas'ev and Stesmans, 2000), and MgO's barriers on GaN are 2.3 eV for holes and 0.1 for electrons, against a measured 1.2 and 2.8 (Supardan and colleagues, 2019)."], "quench_ps": 14.1, "partly_crystallised": false, "density_g_cm3": 2.319, "optical_permittivity_zz": 2.764, "gap_ev": {"r2scan": 4.46, "hse06": 5.4, "dielectric_dependent_pbe0": 7.179, "dielectric_dependent_pbe0_with_vibrations": 7.144}, "cations": {"B": {"anions_around": 2.7, "median_bond_angstrom": 1.4}, "Si": {"anions_around": 3.975, "median_bond_angstrom": 1.691}}, "largest_force_left_ev_angstrom": 0.044, "structure_from_learned_potential": {"lattice_angstrom": [[11.926, 0.0, 0.0], [0.0, 11.926, 0.0], [0.0, 0.0, 11.926]], "sites_fractional": [["Si", 0.6647, 0.8463, 0.0037], ["N", 0.0643, 0.7211, 0.4427], ["O", 0.4146, 0.0001, 0.2885], ["O", 0.5523, 0.7797, 0.05], ["O", 0.9208, 0.7645, 0.8254], ["Si", 0.2798, 0.9966, 0.3185], ["O", 0.2091, 0.9483, 0.2158], ["Si", 0.1656, 0.6206, 0.4584], ["O", 0.6463, 0.316, 0.1885], ["Si", 0.5272, 0.2466, 0.1771], ["Si", 0.4676, 0.6804, 0.0154], ["N", 0.2439, 0.3088, 0.2281], ["O", 0.5273, 0.1582, 0.6717], ["Si", 0.9654, 0.5, 0.5338], ["O", 0.6359, 0.9175, 0.8884], ["B", 0.2187, 0.153, 0.9271], ["Si", 0.4041, 0.9293, 0.4978], ["N", 0.4635, 0.6869, 0.6612], ["Si", 0.342, 0.4629, 0.392], ["B", 0.5405, 0.74, 0.4111], ["Si", 0.3672, 0.6785, 0.7789], ["B", 0.2902, 0.8586, 0.6804], ["N", 0.0423, 0.9827, 0.0677], ["Si", 0.0012, 0.0783, 0.4117], ["Si", 0.0508, 0.3363, 0.7075], ["O", 0.0316, 0.0533, 0.2831], ["N", 0.4708, 0.671, 0.8738], ["Si", 0.3793, 0.2987, 0.9663], ["Si", 0.7798, 0.2967, 0.2115], ["O", 0.1926, 0.8953, 0.6319], ["B", 0.2604, 0.6334, 0.0949], ["N", 0.4361, 0.5233, 0.4871], ["O", 0.8693, 0.7801, 0.4307], ["N", 0.2714, 0.9255, 0.4432], ["N", 0.606, 0.9553, 0.6425], ["O", 0.8582, 0.3457, 0.967], ["O", 0.8784, 0.5603, 0.9055], ["Si", 0.7556, 0.133, 0.3982], ["Si", 0.5741, 0.6502, 0.767], ["O", 0.0334, 0.2022, 0.4652], ["Si", 0.4947, 0.2617, 0.75], ["N", 0.2365, 0.5531, 0.3509], ["O", 0.2501, 0.1251, 0.3514], ["Si", 0.7709, 0.3877, 0.4344], ["Si", 0.5282, 0.8248, 0.6322], ["N", 0.1515, 0.6517, 0.1469], ["N", 0.9352, 0.6416, 0.2482], ["N", 0.3953, 0.8939, 0.636], ["N", 0.6325, 0.5312, 0.7682], ["O", 0.606, 0.3288, 0.7797], ["N", 0.4491, 0.3354, 0.0875], ["N", 0.3068, 0.3327, 0.4471], ["Si", 0.5755, 0.077, 0.5762], ["Si", 0.0462, 0.0998, 0.8085], ["N", 0.2881, 0.5154, 0.1233], ["O", 0.9657, 0.7172, 0.0278], ["O", 0.0981, 0.5155, 0.5141], ["O", 0.805, 0.9391, 0.7523], ["O", 0.5704, 0.1283, 0.1176], ["N", 0.0135, 0.8294, 0.2308], ["Si", 0.0724, 0.9529, 0.199], ["N", 0.7949, 0.3992, 0.7609], ["Si", 0.9195, 0.2402, 0.0224], ["Si", 0.6751, 0.9028, 0.7578], ["Si", 0.6644, 0.0411, 0.1623], ["N", 0.7823, 0.2674, 0.3542], ["Si", 0.3139, 0.2439, 0.3301], ["O", 0.6565, 0.4568, 0.3995], ["N", 0.8746, 0.4026, 0.1928], ["B", 0.1801, 0.9391, 0.5263], ["O", 0.2335, 0.1695, 0.5814], ["O", 0.0152, 0.3879, 0.8304], ["N", 0.2579, 0.2218, 0.0106], ["N", 0.4481, 0.4623, 0.2881], ["N", 0.9603, 0.1351, 0.9306], ["N", 0.6354, 0.7708, 0.7199], ["N", 0.4563, 0.2031, 0.2997], ["Si", 0.5394, 0.5191, 0.3842], ["N", 0.9511, 0.39, 0.62], ["Si", 0.9504, 0.7385, 0.5359], ["Si", 0.8742, 0.6946, 0.9312], ["Si", 0.8868, 0.4311, 0.8641], ["Si", 0.0994, 0.1435, 0.5732], ["O", 0.7566, 0.3614, 0.566], ["N", 0.7096, 0.9316, 0.1042], ["O", 0.334, 0.7063, 0.0467], ["B", 0.9944, 0.3759, 0.1724], ["Si", 0.9296, 0.5045, 0.2818], ["N", 0.0591, 0.4529, 0.2359], ["B", 0.996, 0.05, 0.0007], ["O", 0.9564, 0.8346, 0.6265], ["N", 0.3195, 0.5544, 0.7218], ["B", 0.461, 0.089, 0.3532], ["O", 0.2681, 0.6646, 0.5369], ["N", 0.0339, 0.1883, 0.696], ["O", 0.6908, 0.0731, 0.2911], ["B", 0.6713, 0.4243, 0.77], ["Si", 0.9658, 0.7502, 0.3378], ["O", 0.3227, 0.4015, 0.8923], ["Si", 0.178, 0.2694, 0.1187], ["O", 0.5744, 0.6542, 0.3558], ["N", 0.4767, 0.0538, 0.4693], ["Si", 0.021, 0.7088, 0.1482], ["O", 0.0114, 0.9714, 0.7865], ["O", 0.2821, 0.7839, 0.77], ["Si", 0.2835, 0.2964, 0.5883], ["O", 0.9188, 0.6178, 0.5896], ["Si", 0.4231, 0.4693, 0.1446], ["O", 0.8294, 0.1992, 0.1225], ["O", 0.6801, 0.1336, 0.5095], ["O", 0.4452, 0.2226, 0.8754], ["Si", 0.9239, 0.8761, 0.7501], ["N", 0.1876, 0.367, 0.6793], ["N", 0.0383, 0.2883, 0.0985], ["Si", 0.18, 0.5267, 0.2208], ["B", 0.8328, 0.3789, 0.6518], ["N", 0.3898, 0.3307, 0.6809], ["N", 0.8854, 0.4759, 0.4149], ["O", 0.7528, 0.744, 0.9681], ["Si", 0.3009, 0.4185, 0.7565], ["O", 0.8673, 0.0604, 0.423], ["N", 0.1817, 0.0949, 0.8459], ["N", 0.0831, 0.0118, 0.5117], ["N", 0.5078, 0.8223, 0.4751], ["O", 0.5001, 0.5652, 0.084], ["Si", 0.3757, 0.5978, 0.5918]]}, "structure_after_r2scan": {"lattice_angstrom": [[11.838, 0.159, 0.151], [0.159, 12.044, 0.046], [0.151, 0.046, 11.914]], "sites_fractional": [["Si", 0.6591, 0.8456, 0.0006], ["N", 0.0635, 0.723, 0.4418], ["O", 0.4151, 0.0, 0.288], ["O", 0.5489, 0.7771, 0.048], ["O", 0.9327, 0.7702, 0.8306], ["Si", 0.279, 0.9976, 0.3186], ["O", 0.2094, 0.9445, 0.2203], ["Si", 0.1656, 0.6214, 0.4566], ["O", 0.6446, 0.3172, 0.1911], ["Si", 0.5281, 0.2468, 0.1767], ["Si", 0.4678, 0.679, 0.012], ["N", 0.2444, 0.3137, 0.2277], ["O", 0.524, 0.1494, 0.673], ["Si", 0.964, 0.5035, 0.5355], ["O", 0.6275, 0.9135, 0.8843], ["B", 0.223, 0.1531, 0.9289], ["Si", 0.4046, 0.9273, 0.4961], ["N", 0.4643, 0.6831, 0.6562], ["Si", 0.3421, 0.4608, 0.3894], ["B", 0.5432, 0.7371, 0.406], ["Si", 0.3674, 0.6756, 0.7771], ["B", 0.2903, 0.8582, 0.6821], ["N", 0.0454, 0.9883, 0.0718], ["Si", 0.0006, 0.0798, 0.4171], ["Si", 0.0522, 0.3401, 0.7098], ["O", 0.0306, 0.0509, 0.2883], ["N", 0.4707, 0.669, 0.8706], ["Si", 0.3811, 0.2981, 0.9657], ["Si", 0.779, 0.3006, 0.2143], ["O", 0.1924, 0.8992, 0.6367], ["B", 0.2607, 0.633, 0.0948], ["N", 0.4339, 0.5189, 0.4848], ["O", 0.8668, 0.7861, 0.4367], ["N", 0.2709, 0.9274, 0.4448], ["N", 0.6073, 0.9487, 0.6365], ["O", 0.8576, 0.354, 0.9724], ["O", 0.8768, 0.5649, 0.8996], ["Si", 0.7551, 0.1331, 0.3967], ["Si", 0.5754, 0.645, 0.7618], ["O", 0.0297, 0.204, 0.4662], ["Si", 0.4969, 0.2574, 0.7464], ["N", 0.2359, 0.5522, 0.3481], ["O", 0.2461, 0.1267, 0.3466], ["Si", 0.7737, 0.3849, 0.4382], ["Si", 0.5298, 0.8204, 0.6283], ["N", 0.1493, 0.6502, 0.1463], ["N", 0.9329, 0.6449, 0.2541], ["N", 0.3958, 0.8908, 0.6348], ["N", 0.6273, 0.523, 0.7626], ["O", 0.6098, 0.3213, 0.7688], ["N", 0.4517, 0.3351, 0.0845], ["N", 0.3065, 0.3322, 0.4456], ["Si", 0.5731, 0.0714, 0.5739], ["Si", 0.0458, 0.1043, 0.8115], ["N", 0.291, 0.5162, 0.1221], ["O", 0.9612, 0.7118, 0.0313], ["O", 0.0975, 0.5189, 0.5139], ["O", 0.8025, 0.9331, 0.7531], ["O", 0.5762, 0.131, 0.116], ["N", 0.0098, 0.8304, 0.2302], ["Si", 0.0721, 0.9522, 0.2022], ["N", 0.7962, 0.3962, 0.7644], ["Si", 0.9218, 0.2474, 0.0247], ["Si", 0.6725, 0.8967, 0.7541], ["Si", 0.6654, 0.0389, 0.1616], ["N", 0.7836, 0.2667, 0.3558], ["Si", 0.3111, 0.2438, 0.3288], ["O", 0.6581, 0.4538, 0.4018], ["N", 0.8716, 0.4074, 0.1979], ["B", 0.1803, 0.9424, 0.531], ["O", 0.2329, 0.1727, 0.5793], ["O", 0.0157, 0.3915, 0.8328], ["N", 0.2626, 0.2195, 0.0126], ["N", 0.4514, 0.4612, 0.2847], ["N", 0.9596, 0.1398, 0.935], ["N", 0.6359, 0.7655, 0.7161], ["N", 0.4546, 0.2003, 0.2978], ["Si", 0.5395, 0.515, 0.382], ["N", 0.9535, 0.3943, 0.6222], ["Si", 0.9501, 0.7414, 0.5388], ["Si", 0.8762, 0.6968, 0.9299], ["Si", 0.885, 0.4348, 0.8653], ["Si", 0.0979, 0.1478, 0.5742], ["O", 0.7604, 0.3565, 0.5701], ["N", 0.7042, 0.9274, 0.1016], ["O", 0.3333, 0.706, 0.0464], ["B", 0.9928, 0.3799, 0.1739], ["Si", 0.927, 0.5078, 0.2847], ["N", 0.0568, 0.4556, 0.2347], ["B", 0.9955, 0.0552, 0.0063], ["O", 0.9625, 0.8351, 0.6291], ["N", 0.3206, 0.5531, 0.7223], ["B", 0.4605, 0.0871, 0.352], ["O", 0.2666, 0.6626, 0.5354], ["N", 0.035, 0.1943, 0.6997], ["O", 0.6979, 0.073, 0.2876], ["B", 0.6705, 0.4178, 0.7674], ["Si", 0.9627, 0.7532, 0.3402], ["O", 0.3216, 0.3994, 0.8913], ["Si", 0.1796, 0.2706, 0.1205], ["O", 0.5747, 0.6487, 0.3534], ["N", 0.4758, 0.0503, 0.4677], ["Si", 0.018, 0.7094, 0.15], ["O", 0.0076, 0.9794, 0.7857], ["O", 0.2811, 0.7815, 0.7699], ["Si", 0.2848, 0.2965, 0.5877], ["O", 0.9155, 0.6217, 0.5904], ["Si", 0.4272, 0.4688, 0.1408], ["O", 0.8327, 0.2054, 0.1257], ["O", 0.6732, 0.1344, 0.5055], ["O", 0.449, 0.2222, 0.8742], ["Si", 0.9278, 0.8797, 0.7523], ["N", 0.1893, 0.3695, 0.68], ["N", 0.0392, 0.2931, 0.0994], ["Si", 0.1797, 0.5249, 0.2192], ["B", 0.8355, 0.377, 0.6543], ["N", 0.3916, 0.3281, 0.6784], ["N", 0.8848, 0.4754, 0.4189], ["O", 0.7515, 0.7459, 0.962], ["Si", 0.3022, 0.4179, 0.7555], ["O", 0.8663, 0.0614, 0.43], ["N", 0.1806, 0.0966, 0.8517], ["N", 0.0831, 0.0167, 0.5174], ["N", 0.5104, 0.8194, 0.4706], ["O", 0.5037, 0.5636, 0.0788], ["Si", 0.3751, 0.5959, 0.5903]]}, "run_times": ["r²SCAN and HSE06 on the channel's crystal in our DFT code (4 atoms): 11 s on 16 vCPUs (Intel Xeon).", "melt, quench and vibrations of the glass with PET-MAD, 6 runs (126 atoms): 1,776 to 2,958 s each on 4 vCPUs (AMD EPYC).", "r²SCAN relaxation of the glass in our DFT code, with no result, 2 runs: 561 to 860 s each on 16 vCPUs (Intel Xeon).", "r²SCAN relaxation of the glass in our DFT code, 4 runs (126 atoms): 161 to 242 s each on 16 vCPUs (Intel Xeon).", "levels of the glass in our DFT code, once with HSE06 and twice with dielectric-dependent PBE0, 4 runs (126 atoms): 250 to 568 s each on 16 vCPUs (Intel Xeon).", "melt and quench of the insulator on the channel with PET-MAD, 10 runs (314 atoms): 845 to 1,310 s each on 16 vCPUs (AMD EPYC, Intel Xeon).", "r²SCAN relaxation of the stack in our DFT code, 10 runs (404 atoms): 379 to 2,230 s each on 16 vCPUs (Intel Xeon)."]}